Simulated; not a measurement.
{"formula": "Bi2Te3", "space_group": "R-3m", "property": "the optical frequencies, with the atoms that move in each", "method": {"name": "lattice dynamics at Γ, starting from the crystal as relaxed in HSE06+D3", "program": "our DFT code", "run_in": "HSE06+D3", "as_run": ["Our DFT code calculated the vibrations at Γ by perturbation theory in HSE06+D3, for the relaxed crystal. The force constants come from a coarser k-mesh than usual, and are corrected by the change that r²SCAN shows between the two."], "in_general": "The harmonic frequencies at the zone centre of the primitive cell are calculated in the ground state's own method and magnetic order, for a metal or an insulator. They leave out the longitudinal shift, anharmonicity and the rest of the zone, so they can't show that a crystal is stable. Against 15 or more crystals' measurements, r²SCAN's and HSE06's highest frequency was typically 2 or 3% off, more if soft. Our DFT code gives the force constants, or VASP the forces on displaced atoms, from which our own scripts take them. The scripts impose the crystal's symmetry and the acoustic sum rule, and find the modes."}, "notes": ["Our DFT code calculated the vibrations at Γ by perturbation theory in HSE06+D3, for the relaxed crystal. The force constants come from a coarser k-mesh than usual, and are corrected by the change that r²SCAN shows between the two."], "values": {"lowest_optical_vibration_at_Γ_in_cm⁻¹": 44, "highest_vibration_at_Γ_without_the_longitudinal_shift_in_cm⁻¹": 154}, "structure": {"cell": {"a": 4.316, "c": 30.119}, "sites": [["Bi", "6c", 0, 0, 0.3999], ["Te", "3a", 0, 0, 0], ["Te", "6c", 0, 0, 0.21]], "relaxed_in": "HSE06+D3", "starting_structure": "a measured one from the Crystallography Open Database"}, "notes_on_the_results": {"notes": ["Optical vibrations at Γ in cm⁻¹, each with the element that has the largest share of its kinetic energy: 44 (×2, 74% Bi), 69 (55% Bi), 71 (×2, 56% Te), 109 (×2, 96% Te), 115 (94% Te), 119 (×2, 74% Te), 142 (59% Te), 154 (55% Te). In a polar crystal these are the transverse frequencies.", "Each element's frequency in cm⁻¹, if one of its atoms moved in every primitive cell, all in step, with the other atoms held, as a root mean square over sites and directions: Bi 80 and Te 100. The root mean square of all the frequencies at Γ, with the three acoustic ones as zero, is 92 cm⁻¹."]}, "run_times": {"this_calculation": ["Our DFT code, HSE06+D3 DFPT Γ-point phonons with their ground state (5 atoms, 121 k-points): 41 min on 32 vCPUs (Intel Xeon).", "Our DFT code, r²SCAN DFPT Γ-point phonons with their ground state, 2 runs (5 atoms): 3.9 min (338 k-points) and 4.5 min (121 k-points) on 16 vCPUs (Intel Xeon).", "Together these used 24 vCPU-hours."]}}